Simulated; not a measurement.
{"formula": "MoSeS", "space_group": "P6_3mc", "property": "self-trapping of a carrier as a small polaron", "of": {"carrier": "electron"}, "method": {"name": "r²SCAN+rVV10 supercell at one k-point, searched from several distortions in PBEsol, with the carrier's self-interaction avoided by taking its energy from an orbital of the distorted, neutral cell and its forces from a run with a twentieth of it", "program": "VASP 6.6.1, with our DFT code for the permittivities", "known_error": "In 34 cases in oxides and halides, of which only three were free holes, it agreed with measurement on whether a carrier traps itself."}, "notes": ["A starting distortion around a single atom was calculated for Mo, and for no other element."], "caution": "The crystal's structure or ground state is in some doubt; see the notes after the results.", "structure": {"cell": {"a": 3.238, "c": 12.733}, "sites": [["Mo", "2b", "1/3", "2/3", 0], ["Se", "2b", "1/3", "2/3", 0.367], ["S", "2b", "1/3", "2/3", 0.6195]], "relaxed_in": "r²SCAN+rVV10", "starting_structure": "a calculated one from the Open Quantum Materials Database"}, "values": {"trapping_energy_eV": 0.0}, "ground_state": {"method": "r²SCAN+rVV10", "program": "our DFT code", "energy_above_hull_meV_per_atom": 6, "magnetic_order": "none"}, "notes_on_the_results": {"notes": ["The supercell has 54 atoms, and its images lie 9.7 Å apart. In that cell, at one mean-value k-point, away from Γ, VASP relaxed two starting distortions with PBEsol, in which none bound the electron, and then the likeliest of them with r²SCAN+rVV10. In r²SCAN+rVV10, at that k-point, the undistorted cell's lowest empty orbital is 78% on Mo, 14% on Se and 7% on S, counting only what lies within spheres about the atoms, which would miss much of it if it is s-like.", "No self-trapped electron was found. From the likeliest starting structure it spread too far to count as localised in both functionals, even when the forces that it exerts on the atoms were artificially increased. So the trapping energy is given as 0. A large polaron, wider than the cell, isn't ruled out.", "The remaining notes are on the crystal's structure and ground state.", "At its size, the gap in r²SCAN+rVV10 is typically 20 to 40% too narrow, by our tests, and can be under half the real one."]}, "run_times": {"this_property": ["Our DFT code, r²SCAN single point, 2 runs (6 atoms): 5 s (98 k-points) and 7 s (432 k-points) on 4 vCPUs (AMD EPYC).", "Our DFT code, r²SCAN single point with band energies, 3 runs (6 atoms, 300 k-points): from 8 s (bands at 20 k-points) to 13 s (bands at 124 k-points) on 4 vCPUs (AMD EPYC), summing to 29 s.", "Our DFT code, r²SCAN DFPT Γ-point phonons, permittivity and Born charges with their ground state (6 atoms, 243 k-points, further k-points of its own for the field's response): 23 s on 16 vCPUs (AMD EPYC)."]}}